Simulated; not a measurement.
{"what": "The passage of one HCl molecule from the gas through graphene with a six-atom hole (one ring) whose 6 rim atoms are replaced by O.", "series": ["Gases through graphene with a six-atom hole (one ring) whose 6 rim atoms are replaced by O (the gas changes)", "HCl through openings in graphene (the opening changes)"], "method": "Plane-wave PAW DFT in VASP 6.6.1, with Gaussian smearing of 0.05 eV, and a correction of the energy for the cell's dipole. Structures, and every value that names no other method, are from r²SCAN+rVV10 on a shifted 2×2 k-mesh, at its own lattice constant. Structures, paths and vibrations are on quicker settings (450 eV, coarser grids and softer datasets), and the values under energies are single points at 500 eV. At each minimum and top the next lower total moment was tried too. So was the next higher, if the free guest and the empty sheet have that much, if moments were opposed, or if the gap for turning a spin was under 1.2 eV. Where a low-lying state had two or more unpaired electrons on separate atoms, one start with those opposed was tried as well. The values of HSE06+D3(BJ), rev-vdW-DF2, RPBE+D3(0) are single points at those structures, from r²SCAN+rVV10's lowest spin state and any of another total within 0.4 eV, and not their own minima or saddles. D3 is added by the library dftd3, with no three-body term. Each value under energies includes the change that r²SCAN+rVV10 gave on a shifted 4×4 k-mesh. The periodic cell is neutral, with one guest, and the sheet free-standing, with no substrate or field. Spin is collinear, with no spin–orbit coupling. Energies are static, with no zero-point or thermal terms, except where they say so.", "search": "The learned potential PET-MAD-S 1.6 proposed the structures. It relaxed the gas from 36 random places and turns within the sheet, each at a fixed height and within 3.0 Å of the defect's middle, and from ten above it. From 1 of the lowest of those in which the gas and the sheet stayed whole, it pulled the gas out to both sides, which gave 1 whole way through. r²SCAN+rVV10 followed the lowest from end to end, by our own optimiser: each image was relaxed across the path, with a spring to its proposed place, and the saddles of any highest humps were then converged with no spring. A saddle's order was tested only in the gas's own vibrations. Minima were relaxed in r²SCAN+rVV10 with every atom free and the cell fixed. No way was tried on which the gas comes out in pieces or changes atoms with the sheet, and reactions weren't searched for, so a lower route or minimum may exist.", "lab_check": "This kind missed four of its five marks against measurements, in r²SCAN+rVV10, one of them only for want of two rates. The barriers out of bilayer silica's cage for Ar, Kr and Xe are 1% under, 11% over and 22% over those that we infer from release temperatures on Ru (Zhong et al., Adv. Funct. Mater. 29, 1806583), so their rise from Ar to Xe is 57% too steep. Ten wells on graphene are 19% deeper in all than values scaled from graphite's, and neon's twice as deep. Three wells' heights are within 4%. Of twelve measured limits on rates through perfect sheets, ten are met, and for two we have no rate. We found no measured barrier for a known vacancy, boundary or hole, so those are unchecked.", "known_errors": "The search can miss a lower path or minimum. Eight random cases were searched again, harder and from another seed: seven gave the same within 2 meV, and one a top 16% higher. In cells 1.8 times as large, three cases on graphene and h-BN had tops and wells within 7%. The other functionals are at the main one's lattice constant, so part of their spread is strain. In graphene and h-BN, RPBE gains about 0.8 eV for each Å by which the sheet's bonds lengthen in all, which can be most of a low barrier, and rev-vdW-DF2 a third of that. On the chalcogenides that turns the relaxations' noise into up to 0.01 eV, or all of helium's well. ", "definitions": "Energies count from the free, relaxed gas and the empty sheet, unless they say otherwise. The path runs from above the sheet to below it. A height is that of the gas's centre of mass over the sheet's middle plane, as that lies about the opening. A well is a minimum in which the gas is whole, and none of its atoms lies within 1.2 times their covalent radii's sum of one of the sheet's. A minimum that fails that test counts as bonded, but for a noble gas's. The energy that is simply called the well's is that of the lowest before the path's first hump, or where the faces are alike, of any deeper one after its last, whose mirror image would come first. One within the opening is any between the first and last humps, and can lie outside the sheet. The contacts are the shortest, and the tightest for the atoms' covalent radii, and needn't be whole shells. An element's widening is the mean move, away from the gas and within the sheet's plane, of its atom that is nearest to the gas and any up to 0.3 Å further. A tilt is the angle of the line from its Cl to its H from the upward normal.", "empty_sheet": {"cell": "C60O6", "lattice_constant_A": 2.456, "faces_are_alike": true, "widest_straight_channel_radius_to_the_nuclei_A": 2.82, "buckling_A": 0.0, "cell_moment_muB": 0, "about": "It was relaxed from the lowest form that an earlier search, in our DFT code, had found from starts near the plain cut. One whose atoms have hopped to other sites could be lower.", "largest_move_as_the_opening_relaxed_A": 0.04}, "free_gas": {"bonds_A": ["Cl–H 1.276"], "moment_muB": 0}, "energies": {"top_over_the_free_gas_eV": {"r²SCAN+rVV10": 0.46, "HSE06+D3(BJ)": 0.49, "rev-vdW-DF2": 0.55, "RPBE+D3(0)": 0.76}, "well_over_the_free_gas_eV": {"r²SCAN+rVV10": -0.288, "HSE06+D3(BJ)": -0.276, "rev-vdW-DF2": -0.269, "RPBE+D3(0)": -0.252}, "top_over_the_well_eV": {"r²SCAN+rVV10": 0.75, "HSE06+D3(BJ)": 0.76, "rev-vdW-DF2": 0.82, "RPBE+D3(0)": 1.01}}, "agreement": {"top_over_the_free_gas": "The 4 functionals span 0.30 eV (65% of r²SCAN+rVV10's value), and agree on the sign.", "well_over_the_free_gas": "The 4 functionals span 0.036 eV (12% of r²SCAN+rVV10's value), and agree on the sign.", "note": "At the top the sheet's bonds are 0.17 Å shorter in all than when it is empty. By a fit across our cases, that alone raises RPBE+D3(0)'s value by about 0.1 eV, as the sheet isn't at its own lattice constant, so the spread here isn't that of the fully relaxed methods."}, "the_gas's_vibrations_per_cm": {"about": "Harmonic, with the sheet held still, and negative where imaginary. Those under about 100 are within the noise.", "free": [2961], "at_the_top": [183, 212, 387, 505, 2831], "along_the_path": -91}, "what_zero_point_energy_would_add_to_the_top_eV": 0.072, "rates": {"about": "Passages a second through one opening, from the gas at 1 bar, by harmonic transition-state theory with no tunnelling: the prefactor times exp(−top/kT). The prefactor has the ideal gas's free energy, and its vibrations and zero-point energy, free and at the top, with the sheet held still and soft or imaginary modes taken as at least 50 cm⁻¹. It counts one saddle, however many alike there are, and assumes that the opening is empty, so it's rough, by a factor of ten or more. A method whose rate would exceed that at which the gas arrives at the channel is left out.", "at_25_C": {"the_gas's_entropy_J_per_mol_K": 187, "log10_of_arrivals_per_s": 8.8, "log10_of_the_prefactor_per_s": 3.9, "log10_of_the_rate_per_s": {"r²SCAN+rVV10": -3.9, "HSE06+D3(BJ)": -4.4, "rev-vdW-DF2": -5.4, "RPBE+D3(0)": -9.0}, "spread_in_decades": 5.1}, "at_400_C": {"the_gas's_entropy_J_per_mol_K": 211, "log10_of_arrivals_per_s": 8.6, "log10_of_the_prefactor_per_s": 4.5, "log10_of_the_rate_per_s": {"r²SCAN+rVV10": 1.1, "HSE06+D3(BJ)": 0.8, "rev-vdW-DF2": 0.4, "RPBE+D3(0)": -1.2}, "spread_in_decades": 2.2}}, "well_before_the_top": {"height_A": 2.22, "from_the_axis_A": 0.07, "tilt_degrees": 174, "own_bonds_A": ["Cl–H 1.280"], "closest_contacts_A": ["H to O 2.82", "H to O 2.82", "Cl to O 3.57", "Cl to O 3.57", "Cl to O 3.61", "Cl to O 3.62"], "bader_charge_e": 0.01, "largest_move_of_a_sheet_atom_A": 0.02, "cell_moment_muB": 0}, "top_of_the_path": {"height_A": 0.0, "from_the_axis_A": 0.09, "tilt_degrees": 90, "own_bonds_A": ["Cl–H 1.279"], "closest_contacts_A": ["H to O 1.70", "Cl to O 2.72", "Cl to O 2.80", "Cl to O 2.80"], "bader_charge_e": -0.01, "widening_A": {"O": 0.03}, "largest_move_of_a_sheet_atom_A": 0.03, "cell_moment_muB": 0, "energy_of_deforming_the_sheet_alone_eV": 0.05}, "path": {"about": "In r²SCAN+rVV10 on the quicker settings and the coarser mesh, with the smearing's entropy. Here energies count from the first image, in which the gas is already near the sheet, at about -0.13 eV from the free gas. The images include the saddles that were climbed. The others are only roughly relaxed, on springs, and can lie a few per cent over those. Of two humps that mirror each other only one was climbed.", "images_height_A": [3.75, 3.23, 2.71, 2.19, 1.68, 1.16, 0.57, 0.0, -0.54, -1.12, -1.67, -2.18, -2.71, -3.23, -3.75], "images_eV": [0.0, -0.06, -0.13, -0.16, -0.09, 0.13, 0.43, 0.59, 0.44, 0.14, -0.09, -0.16, -0.13, -0.06, 0.0], "images_tilt_degrees": [165, 164, 165, 163, 151, 115, 98, 90, 81, 64, 35, 13, 10, 11, 11], "saddles": [{"height_A": 0.0, "eV": 0.59}]}, "structures": {"about": "Cartesian positions in Å, from r²SCAN+rVV10, of the guest and then of 24 of the sheet's atoms about its way.", "cell": [[14.737, 0.0, 0.0], [-7.368, 12.762, 0.0], [0.0, 0.0, 14.0]], "empty": ["C -1.21 3.51 0.00", "O 0.00 2.82 0.00", "C 2.43 -2.81 0.00", "O 2.45 -1.41 0.00", "O 2.45 1.41 0.00", "C 3.65 0.70 0.00", "C 1.21 3.51 0.00", "C 2.43 2.81 0.00", "C 3.65 -0.70 0.00", "C -3.66 -3.53 0.00", "C -4.89 -1.40 0.00", "C -4.89 1.40 0.00", "C -3.65 0.70 0.00", "C -1.23 -4.94 0.00", "C -2.43 -2.81 0.00", "C -1.21 -3.51 0.00", "C -3.65 -0.70 0.00", "O -2.45 -1.41 0.00", "O -2.45 1.41 0.00", "C -3.66 3.53 0.00", "C -2.43 2.81 0.00", "C 1.23 -4.94 0.00", "O 0.00 -2.82 0.00", "C 1.21 -3.51 0.00"], "well_before_the_top": ["Cl -0.04 0.06 2.25", "H -0.11 0.18 0.98", "C -1.21 3.51 0.00", "O 0.00 2.82 -0.01", "C 2.43 -2.81 -0.01", "O 2.45 -1.41 -0.02", "O 2.44 1.41 -0.02", "C 3.65 0.70 0.00", "C 1.21 3.51 0.00", "C 2.43 2.81 0.00", "C 3.65 -0.70 -0.01", "C -3.66 -3.53 0.00", "C -4.89 -1.40 0.00", "C -4.89 1.40 0.00", "C -3.65 0.70 0.00", "C -1.23 -4.94 0.00", "C -2.43 -2.81 0.00", "C -1.21 -3.51 -0.01", "C -3.65 -0.70 0.00", "O -2.44 -1.41 -0.01", "O -2.44 1.41 -0.01", "C -3.66 3.53 0.00", "C -2.43 2.81 0.00", "C 1.23 -4.94 0.00", "O 0.00 -2.82 -0.02", "C 1.21 -3.51 -0.01"], "top_of_the_path": ["Cl -0.11 -0.06 0.00", "H 1.00 0.57 0.00", "C -1.22 3.52 0.00", "O 0.00 2.85 0.00", "C 2.44 -2.81 0.00", "O 2.47 -1.42 0.00", "O 2.47 1.43 0.00", "C 3.67 0.70 0.00", "C 1.22 3.52 0.00", "C 2.44 2.83 0.00", "C 3.66 -0.71 0.00", "C -3.66 -3.54 0.00", "C -4.90 -1.40 0.00", "C -4.90 1.40 0.00", "C -3.66 0.71 0.00", "C -1.23 -4.94 0.00", "C -2.44 -2.81 0.00", "C -1.22 -3.52 0.00", "C -3.66 -0.70 0.00", "O -2.47 -1.42 0.00", "O -2.48 1.43 0.00", "C -3.66 3.54 0.00", "C -2.44 2.81 0.00", "C 1.23 -4.94 0.00", "O 0.00 -2.86 0.00", "C 1.21 -3.52 0.00"]}, "run_times": ["r²SCAN+rVV10 relaxations of the perfect sheet's unit in VASP, at eight lattice constants (2 atoms): 292 s on 8 vCPUs (AMD EPYC).", "r²SCAN+rVV10 relaxation in VASP, with any trials of other spin states, 5 runs (66 to 68 atoms): 544 to 2,517 s each on 16 vCPUs (AMD EPYC, Intel Xeon).", "r²SCAN+rVV10 relaxation in VASP, with any trials of other spin states (2 atoms): 515 s on 8 vCPUs (AMD EPYC).", "a search for resting places and paths, by the learned potential PET-MAD-S 1.6 (68 atoms): 379 s on 8 vCPUs (AMD EPYC).", "r²SCAN+rVV10 relaxation of one image across its path, in VASP, 15 runs (68 atoms): 235 to 651 s each on 16 vCPUs (AMD EPYC, Intel Xeon).", "r²SCAN+rVV10 search for a saddle in VASP, with the guest's vibrations and any trials of other spin states there (68 atoms): 3,880 s on 16 vCPUs (AMD EPYC).", "single points in VASP, with any trials of other spin states, by r²SCAN+rVV10, rev-vdW-DF2, RPBE+D3(0), 3 runs (66 to 68 atoms): 2,591 to 3,111 s each on 16 vCPUs (AMD EPYC, Intel Xeon).", "single points in VASP, with any trials of other spin states, by r²SCAN+rVV10, HSE06+D3(BJ), 3 runs (66 to 68 atoms): 1,319 to 2,869 s each on 32 vCPUs (AMD EPYC).", "single points in VASP, with any trials of other spin states, by r²SCAN+rVV10 (66 atoms): 497 s on 16 vCPUs (AMD EPYC).", "the guest's vibrations by finite differences, in r²SCAN+rVV10, in VASP (2 atoms): 434 s on 8 vCPUs (AMD EPYC).", "single points in VASP, with any trials of other spin states, by r²SCAN+rVV10, rev-vdW-DF2, RPBE+D3(0) (2 atoms): 154 s on 8 vCPUs (AMD EPYC).", "single points in VASP, with any trials of other spin states, by r²SCAN+rVV10, HSE06+D3(BJ) (2 atoms): 148 s on 8 vCPUs (AMD EPYC).", "single points in VASP, with any trials of other spin states, by r²SCAN+rVV10 (2 atoms): 54 s on 8 vCPUs (AMD EPYC)."]}